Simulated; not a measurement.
{"formula": "Mg2SnBi", "space_group": "P1", "property": "electric field gradients and quadrupole couplings", "method": {"name": "r²SCAN+rVV10", "program": "dft", "known_error": "In our tests on 74 crystals, 83 quadrupole couplings of various elements lay typically 10% from the measured ones, and within 25% four times in five, though small ones can be far off."}, "notes": ["The gradients are for atoms at rest. Vzz is the tensor's principal value of largest size. A coupling is the size of eQVzz/h, for the isotope's tabulated quadrupole moment Q (Stone, IAEA, INDC(NDS)-0833, 2021, and for Bi arXiv:2503.19488). A site's number counts its element's sites in the structure's order. The gradients are calculated with harder PAW data than usual, which can change the gradients at elements other than Bi by about a tenth.", "Spin–orbit coupling is left out, which can move the gradients at and beside Sn and Bi. In our tests it moved some heavy elements' by next to nothing, and Bi's in Bi₂Se₃ by over half."], "caution": "Some of these results are doubtful; see the notes after them.", "structure": {"cell": {"a": 4.613, "b": 5.481, "c": 9.361, "alpha": 83.04, "beta": 77.5, "gamma": 82.68}, "sites": [["Mg", "1a", 0, 0, 0], ["Mg", "1a", 0.1602, 0.4349, 0.1949], ["Mg", "1a", 0.351, 0.4854, 0.7923], ["Mg", "1a", 0.7058, 0.7362, 0.4553], ["Sn", "1a", 0.3484, 0.0064, 0.6932], ["Sn", "1a", 0.8993, 0.2218, 0.5286], ["Bi", "1a", 0.2682, 0.9136, 0.272], ["Bi", "1a", 0.7478, 0.5288, 0.9941]], "relaxed_in": "r²SCAN+rVV10", "starting_structure": "a calculated one from the Alexandria database"}, "values": {"sites": {"Mg1": {"Vzz_1e21_V_per_m2": 1.28, "asymmetry": 0.69, "isotope": "25Mg", "quadrupole_coupling_size_MHz": 6.16, "highest_NQR_line_MHz": 1.72}, "Mg2": {"Vzz_1e21_V_per_m2": -0.85, "asymmetry": 0.58, "isotope": "25Mg", "quadrupole_coupling_size_MHz": 4.11, "highest_NQR_line_MHz": 1.16}, "Mg3": {"Vzz_1e21_V_per_m2": -1.29, "asymmetry": 0.33, "isotope": "25Mg", "quadrupole_coupling_size_MHz": 6.19, "highest_NQR_line_MHz": 1.82}, "Mg4": {"Vzz_1e21_V_per_m2": 1.06, "asymmetry": 0.63, "isotope": "25Mg", "quadrupole_coupling_size_MHz": 5.1, "highest_NQR_line_MHz": 1.44}, "Sn1": {"Vzz_1e21_V_per_m2": 17.0, "asymmetry": 0.98}, "Sn2": {"Vzz_1e21_V_per_m2": -18.2, "asymmetry": 0.54}, "Bi1": {"Vzz_1e21_V_per_m2": 77.3, "asymmetry": 0.12, "Vzz_axis": "towards a neighbouring Sn", "isotope": "209Bi", "quadrupole_coupling_size_MHz": 789, "highest_NQR_line_MHz": 131}, "Bi2": {"Vzz_1e21_V_per_m2": 14.0, "asymmetry": 0.45, "Vzz_axis": "at 78° to its shortest bond (to Mg)", "isotope": "209Bi", "quadrupole_coupling_size_MHz": 143, "highest_NQR_line_MHz": 23.4}}}, "ground_state": {"method": "r²SCAN+rVV10", "program": "dft", "energy_above_hull_meV_per_atom": 93, "magnetic_order": "none"}, "notes_on_the_results": {"notes": ["By Löwdin's projections, Bi1's p orbital along the axis of Vzz holds 1.12 electrons, and the two across it 1.62 each on average; Bi2's p orbital along the axis of Vzz holds 1.52 electrons, and the two across it 1.61 each on average. These counts move charge from anions to cations, so they compare only between sites with like neighbours, and to about 0.03 electron. In our tests such counts followed large changes of a gradient, but not always those of about 10%.", "At Mg1, Mg2, Mg3, Mg4, Sn1 and Sn2, a coarser mesh of k-points may change the gradient by up to a quarter, or by 0.04 × 10²¹ V/m² where it is small.", "Where the asymmetry is near 1, Vzz's sign and axis say little."]}, "run_times": {"this_property": ["r²SCAN+rVV10 single point with electric field gradients, 2 runs (8 atoms, 800 eV cutoff): 1.8 min (900 k-points) and 4.4 min (1,890 k-points) on 16 vCPUs (AMD EPYC).", "r²SCAN+rVV10 single point (8 atoms, 432 k-points): 34 s on 16 vCPUs (AMD EPYC).", "Together these used 1.8 vCPU-hours."]}}